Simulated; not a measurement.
{"formula": "Na2Cu(C3H2O3N3)4·6H2O", "space_group": "P-1", "property": "a calculation that gave no result", "of": {"calculation": "magnetocrystalline anisotropy", "settings": {"functional": "r2SCAN", "self-consistent": false}}, "method": {"name": "magnetocrystalline anisotropy, for the crystal as relaxed in r²SCAN+rVV10", "program": "dft"}, "notes": ["The remaining notes are on the crystal's structure and ground state.", "r²SCAN binds monovalent Cu in oxides too weakly against divalent Cu and the metal, by about 0.1 eV for each Cu atom in our test against measurement. So it makes Cu₂O unstable against CuO and Cu, though the real one is stable.", "Without a U, the gap in r²SCAN+rVV10 of a compound with moments on an open d shell can be several times too narrow.", "r²SCAN+rVV10 can choose the wrong magnetic order, or give one to a crystal that really has none."], "caution": "The crystal's structure or ground state is in some doubt; see the notes after the results.", "structure": {"cell": {"a": 6.538, "b": 10.339, "c": 10.349, "alpha": 61.78, "beta": 82.72, "gamma": 72.6}, "sites": [["Na", "2i", 0.2397, 0.4728, 0.5968], ["Cu", "1a", 0, 0, 0], ["C", "2i", 0.0526, 0.6703, 0.8022], ["C", "2i", 0.1034, 0.0859, 0.1984], ["C", "2i", 0.1012, 0.7091, 0.008], ["C", "2i", 0.3233, 0.9347, 0.6084], ["C", "2i", 0.4711, 0.2685, 0.1898], ["C", "2i", 0.4835, 0.6945, 0.6031], ["O", "2i", 0.004, 0.328, 0.6053], ["O", "2i", 0.0861, 0.5884, 0.7425], ["O", "2i", 0.1823, 0.6575, 0.1307], ["O", "2i", 0.2106, 0.9508, 0.2628], ["O", "2i", 0.2091, 0.0687, 0.5432], ["O", "2i", 0.2801, 0.0076, 0.9141], ["O", "2i", 0.3952, 0.3273, 0.0634], ["O", "2i", 0.4257, 0.2563, 0.8192], ["O", "2i", 0.4876, 0.3873, 0.4569], ["N", "2i", 0.0163, 0.1445, 0.064], ["N", "2i", 0.0647, 0.18, 0.2635], ["N", "2i", 0.1313, 0.6189, 0.9396], ["N", "2i", 0.3601, 0.8418, 0.5417], ["N", "2i", 0.4093, 0.8773, 0.7425], ["N", "2i", 0.4313, 0.3565, 0.2621], ["H", "2i", 0.0629, 0.6958, 0.2998], ["H", "2i", 0.0643, 0.2313, 0.6024], ["H", "2i", 0.1225, 0.1363, 0.3695], ["H", "2i", 0.2292, 0.5076, 0.9895], ["H", "2i", 0.3242, 0.1017, 0.8827], ["H", "2i", 0.2975, 0.8846, 0.4375], ["H", "2i", 0.3328, 0.9653, 0.8414], ["H", "2i", 0.3385, 0.4687, 0.2117], ["H", "2i", 0.4394, 0.2715, 0.9036], ["H", "2i", 0.4303, 0.7952, 0.1968]], "relaxed_in": "r²SCAN+rVV10", "starting_structure": "a measured one from the Crystallography Open Database"}, "ground_state": {"method": "r²SCAN+rVV10", "program": "dft", "energy_above_hull_meV_per_atom": 18, "magnetic_order": "ferromagnetic", "kind_of_order_is_decided_in_this_method": false}, "notes_on_the_results": {"notes": ["The anisotropy is not settled, since second variation couldn't be solved, and self-consistent runs alone aren't made for an order of so low a symmetry. The finest k-mesh has 24 points, with a smearing of 0.05 eV.", "The remaining notes are on the crystal's structure and ground state.", "Its volume ends 6% smaller than in the measured structure from which it began. The calculation leaves out thermal and zero-point expansion.", "The magnetic order is undecided, since the lowest states are too close to rank with confidence."]}, "run_times": {"this_calculation": ["r²SCAN single point with force-theorem magnetic anisotropy, stopped by an error (65 atoms, 24 k-points, spin-polarised): 2.0 min on 16 vCPUs (AMD EPYC).", "r²SCAN single point (65 atoms, 24 k-points, spin-polarised): 65 s on 16 vCPUs (AMD EPYC).", "pymatgen, Ewald sums of magnetic dipoles: 1 s on 4 vCPUs (Intel Xeon).", "Together these used 49 vCPU-minutes."]}}